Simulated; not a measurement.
{"formula": "Ca3Au2Sn", "space_group": "P4/mmm", "property": "relaxed structure and formation energy", "method": {"name": "r²SCAN", "program": "dft", "known_error": "On alloys and other crystals with few anions or none in our tests, it missed measured formation enthalpies by 0.05 eV per atom and volumes by 1.5% on average. Its competing phases and elements may have used one too. Put on one zero, their energies agreed within 0.13 meV per atom in nine of ten, but about one magnetic run in fifty ended in another state."}, "notes": ["A learned potential took the relaxation's first steps, and DFT finished it. No distortion of lower symmetry was looked for, except any that an order of spins or orbitals brings, so the crystal may be unstable against one.", "The values with spin–orbit coupling rest on a further run, with no atom moved. All the others leave it out.", "The hull is built from a list of measured and predicted phases of these elements, in the same method. Most of those were relaxed by a learned potential and then loosely by DFT, which in a few left the potential's cell as it was.", "In our tests the cohesive energies of 22 transition metals missed by 0.4 eV per atom on average, and a compound carries its elements' errors in proportion.", "The states at the Fermi level are averaged over about 0.1 eV.", "A label such as Ca1 counts that element's sites, in the structure's order.", "The formation energy is relative to fcc Ca, fcc Au and grey Sn.", "Our list of phases has no other structure of this formula, so none was compared.", "r²SCAN puts grey tin, the reference for Sn, about 0.1 eV per atom too far below white tin, the metal (against the real difference in Mehl et al., arXiv:2010.07168). So a metal's formation energy can be about 0.1 eV too high for each Sn atom, as our fit to measured intermetallics also finds, with a wide scatter. That changes its energy above the hull only where elemental Sn is a competing phase."], "structure": {"cell": {"a": 3.617, "c": 11.437}, "sites": [["Ca", "1a", 0, 0, 0], ["Ca", "2g", 0, 0, 0.3158], ["Au", "2h", 0.5, 0.5, 0.1592], ["Sn", "1d", 0.5, 0.5, 0.5]], "relaxed_in": "r²SCAN", "before_relaxation": {"source": "a calculated one from the Alexandria database", "space_group": "P4/mmm", "cell": {"a": 3.656, "c": 11.418}, "sites": [["Ca", "1a", 0, 0, 0], ["Ca", "2g", 0, 0, 0.3159], ["Au", "2h", 0.5, 0.5, 0.1598], ["Sn", "1d", 0.5, 0.5, 0.5]]}}, "values": {"formation_energy_eV_per_atom": -0.788, "energy_above_hull_meV_per_atom": 35, "cohesive_energy_eV_per_atom": 3.51, "band_gap_eV": 0.0, "states_at_fermi_level_per_eV_per_atom": 0.44, "unenhanced_sommerfeld_coefficient_mJ_per_K2_per_mol_of_atoms": 1.05, "density_g_per_cm3": 7.03, "volume_Å3_per_atom": 24.93, "magnetic_order": "none", "formation_energy_with_spin_orbit_eV_per_atom": -0.786, "band_gap_with_spin_orbit_eV": 0.0, "states_at_fermi_level_with_spin_orbit_per_eV_per_atom": 0.47, "dimensions_of_bonding": 3, "is_polar": false, "nearest_neighbours_Å": {"Ca–Au": 3.12, "Ca–Sn": 3.31}, "neighbours": {"Ca1": "8 Au at 3.14 Å and 6 Ca (2 at 3.61 and 4 at 3.62 Å)", "Ca2": "4 Au at 3.12 Å, 4 Sn at 3.31 Å and 5 Ca (1 at 3.61 and 4 at 3.62 Å)", "Au": "8 Ca (4 at 3.12 and 4 at 3.14 Å) and 5 Au (4 at 3.62 and 1 at 3.64 Å)", "Sn": "8 Ca at 3.31 Å and 4 Sn at 3.62 Å"}, "shortest_distances_of_other_pairs_Å": {"Au–Sn": 3.9}, "lowest_mixture_of_other_formulas": [{"formula": "Ca3Au3Sn", "space_group": "Pnma", "share_of_atoms": 0.583, "formation_energy_eV_per_atom": -0.839, "structure_is_by_analogy": true}, {"formula": "Ca2Sn", "space_group": "Pnma", "share_of_atoms": 0.25, "formation_energy_eV_per_atom": -0.766, "structure_is_from": "the Materials Project"}, {"formula": "CaAu", "space_group": "P2_1/m", "share_of_atoms": 0.167, "formation_energy_eV_per_atom": -0.853, "structure_is_by_analogy": true}], "energy_above_that_mixture_meV_per_atom": 35}, "notes_on_the_results": {"notes": ["The relaxed crystal is itself among the listed phases, one from Alexandria.", "No lower state came from starting with parallel spins."]}, "run_times": {"relaxation_and_ground_state": ["The learned potential PET-MAD, first guess at the structure, which DFT may not use (6 atoms): 8 s on 4 vCPUs (Intel Xeon).", "r²SCAN single point, 5 runs (6 atoms): from 9 s (196 k-points, light settings) to 16 s (588 k-points) on 4 vCPUs (AMD EPYC), summing to 58 s.", "r²SCAN relaxation (6 atoms, 256 k-points, 4 steps): 20 s on 4 vCPUs (AMD EPYC).", "r²SCAN single point with band energies (6 atoms, 288 k-points, bands at 149 k-points): 24 s on 4 vCPUs (AMD EPYC).", "r²SCAN single point with density of states (6 atoms, 128 k-points, 1,024-point k-mesh for the density of states): 17 s on 4 vCPUs (AMD EPYC).", "r²SCAN+SOC single point with density of states (6 atoms, 128 k-points, 1,024-point k-mesh for the density of states): 18 s on 16 vCPUs (AMD EPYC).", "Together these used 13 vCPU-minutes."]}}